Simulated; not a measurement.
{"formula": "Sr2MgNpS5", "space_group": "Cmc2_1", "property": "Mössbauer parameters", "of": {"nucleus": "237Np"}, "method": {"name": "r²SCAN", "program": "dft", "known_error": "In our tests its isomer shifts missed 6 measured ones by 6 mm/s on average, of a range of 92."}, "notes": ["The parameters are for atoms at rest. They are calculated with harder PAW data than usual. Velocities are for the γ ray of 59.54 keV. The coupling is eQVzz, for the ground level's tabulated quadrupole moment Q of +3886 mb (Stone, IAEA, INDC(NDS)-0833, 2021).", "The isomer shift is against NpAl₂, from the density at the nucleus by a straight line that is fitted to the measured shifts of 6 sites. So few sites, of which only one is in a metal, make the known error itself unsure. The one of Np(VI) was missed by 16 mm/s when it was left out of the fit. We haven't compared this nucleus's calculated couplings with measured ones.", "Spin–orbit coupling is left out, which can move the gradients at and beside Np. In our tests it moved some heavy elements' by next to nothing, and Bi's in Bi₂Se₃ by over half.", "The gradients are those of the magnetic state, whose order, uneven filling of the orbitals or slight distortion can give a site a gradient or an asymmetry that the structure's symmetry forbids.", "The remaining notes are on the crystal's structure and ground state.", "A partly filled 5f shell has several states in r²SCAN, and a calculation can end in one that is up to 0.1 eV per atom above the lowest, with another gap and another ranking of the magnetic orders.", "The ground state's moments on neptunium are the spins alone, without the orbital moments that spin–orbit coupling brings. The real moments on neptunium, and their order, may be quite different, or they may vanish.", "r²SCAN puts the filled 5f levels of neptunium too high and the empty ones too low, so the real gap may be much wider than r²SCAN's.", "With spin–orbit coupling a gap in r²SCAN is usually too narrow, so it needn't be nearer the real one than the gap without.", "r²SCAN can choose the wrong magnetic order, or give one to a crystal that really has none."], "caution": "The crystal's structure or ground state is in some doubt; see the notes after the results.", "structure": {"cell": {"a": 4.091, "b": 17.038, "c": 12.618}, "sites": [["Sr", "4a", 0, 0.1036, 0], ["Sr", "4a", 0, 0.1272, 0.3853], ["Mg", "4a", 0, 0.4782, 0.2259], ["Np", "4a", 0, 0.2131, 0.6746], ["S", "4a", 0, 0.0587, 0.6353], ["S", "4a", 0, 0.2809, 0.0307], ["S", "4a", 0, 0.3044, 0.314], ["S", "4a", 0, 0.3701, 0.6858], ["S", "4a", 0, 0.4971, 0.9114]], "relaxed_in": "r²SCAN", "starting_structure": "a calculated one from the Alexandria database"}, "values": {"sites": {"Np": {"isomer_shift_mm_per_s": -3, "quadrupole_coupling_mm_per_s": null}}}, "ground_state": {"method": "r²SCAN", "program": "dft", "energy_above_hull_meV_per_atom": 31, "magnetic_order": "antiferromagnetic"}, "notes_on_the_results": {"notes": ["At Np the calculation gives a quadrupole coupling eQVzz of +26.90 mm/s, from Vzz = +13.7 at 86° to its shortest bond (to S) and η = 0.61, with Vzz in 10²¹ V/m².", "No quadrupole coupling is given as a value, since the f shell may be partly filled, and this calculation can't be relied on for which of its orbitals are filled.", "No hyperfine field is given, since at Np it usually comes mostly from the 5f electrons' orbital moment, which needs spin–orbit coupling.", "The remaining notes are on the crystal's structure and ground state.", "The ground state's band edges weren't searched for again with spin–orbit coupling, so its gap with that may be too wide."]}, "run_times": {"this_property": ["r²SCAN single point with electric field gradients (36 atoms, 48 k-points, spin-polarised, 800 eV cutoff): 21 min on 32 vCPUs (Intel Xeon)."]}}